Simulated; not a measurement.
{"formula": "Y2CuSiI2", "space_group": "P3m1", "property": "relaxed structure and formation energy", "method": {"name": "r²SCAN+rVV10", "program": "dft", "known_error": "On layered crystals in our tests, it missed measured formation enthalpies by 0.08 eV per atom and volumes by 1.9% on average. Its competing phases and elements may have used any of our builds. Put on one zero, their energies agreed within 0.13 meV per atom in nine of ten, but about one magnetic run in fifty ended in another state."}, "notes": ["The values with spin–orbit coupling rest on a further run, with no atom moved. All the others leave it out.", "The hull is built from a list of measured and predicted phases of these elements, in the same method. Most of those were relaxed by a learned potential and then loosely by DFT, which in a few left the potential's cell as it was.", "In our tests the cohesive energies of 22 transition metals missed by 0.4 eV per atom on average, and a compound carries its elements' errors in proportion.", "The states at the Fermi level are averaged over about 0.1 eV.", "A label such as Y1 counts that element's sites, in the structure's order.", "Our list of phases has no other structure of this formula, so none was compared."], "structure": {"cell": {"a": 4.067, "c": 11.384}, "sites": [["Y", "1a", 0, 0, 0], ["Y", "1a", 0, 0, 0.3338], ["Cu", "1b", "1/3", "2/3", 0.156], ["Si", "1c", "2/3", "1/3", 0.175], ["I", "1b", "1/3", "2/3", 0.5142], ["I", "1c", "2/3", "1/3", 0.8191]], "relaxed_in": "r²SCAN+rVV10", "before_relaxation": {"source": "a calculated one from the Open Quantum Materials Database", "space_group": "P3m1", "cell": {"a": 4.095, "c": 12.057}, "sites": [["Y", "1a", 0, 0, 0], ["Y", "1a", 0, 0, 0.315], ["Cu", "1b", "1/3", "2/3", 0.1477], ["Si", "1c", "2/3", "1/3", 0.1654], ["I", "1b", "1/3", "2/3", 0.4847], ["I", "1c", "2/3", "1/3", 0.8297]]}}, "values": {"formation_energy_eV_per_atom": -1.19, "energy_above_hull_meV_per_atom": 0, "cohesive_energy_eV_per_atom": 4.61, "band_gap_eV": 0.0, "states_at_fermi_level_per_eV_per_atom": 0.47, "unenhanced_sommerfeld_coefficient_mJ_per_K2_per_mol_of_atoms": 1.11, "density_g_per_cm3": 5.33, "volume_Å3_per_atom": 27.18, "magnetic_order": "none", "formation_energy_with_spin_orbit_eV_per_atom": -1.181, "band_gap_with_spin_orbit_eV": 0.0, "states_at_fermi_level_with_spin_orbit_per_eV_per_atom": 0.47, "dimensions_of_bonding": 2, "is_polar": true, "nearest_neighbours_Å": {"Cu–Si": 2.36, "Y–Cu": 2.94, "Y–Si": 2.96, "Y–I": 3.12}, "neighbours": {"Y1": "3 Cu at 2.94 Å, 3 Si at 3.08 Å and 3 I at 3.12 Å", "Y2": "3 Si at 2.96 Å, 3 Cu at 3.10 Å and 3 I at 3.12 Å", "Cu": "3 Si at 2.36 Å and 6 Y (3 at 2.94 and 3 at 3.10 Å)", "Si": "3 Cu at 2.36 Å and 6 Y (3 at 2.96 and 3 at 3.08 Å)", "I1": "3 Y at 3.12 Å [IY₃ trigonal pyramid]", "I2": "3 Y at 3.12 Å [IY₃ trigonal pyramid]"}, "shortest_distances_of_other_pairs_Å": {"Y–Y": 3.8}, "lowest_mixture_of_other_formulas": [{"formula": "Y4SiI6", "space_group": "Pbam", "share_of_atoms": 0.509, "formation_energy_eV_per_atom": -1.458, "structure_is_by_analogy": true}, {"formula": "YCuSi", "space_group": "P6_3/mmc", "share_of_atoms": 0.361, "formation_energy_eV_per_atom": -0.742, "structure_is_from": "the Materials Project"}, {"formula": "YI3", "space_group": "R-3", "share_of_atoms": 0.074, "formation_energy_eV_per_atom": -1.624, "structure_is_from": "the Materials Project"}, {"formula": "YCu5", "space_group": "P6/mmm", "share_of_atoms": 0.056, "formation_energy_eV_per_atom": -0.187, "structure_is_from": "the Materials Project"}], "energy_above_that_mixture_meV_per_atom": -49}, "notes_on_the_results": {"notes": ["DFT reaches this structure both by itself and after a learned potential has taken the relaxation's first steps. No distortion of lower symmetry was looked for, except any that an order of spins or orbitals brings, so the crystal may be unstable against one.", "Through its 3 I, each Y shares corners with 6 Y (Y–I–Y 81°). That count leaves out Cu and Si.", "The strongest bonds, judged by their lengths, form layers, and the shortest contact between those is I–I at 4.19 Å.", "The formation energy is relative to hcp Y (ferromagnetic in r²SCAN+rVV10, unlike the real metal; the moments lower that metal by about 40 meV per Y atom), fcc Cu, diamond Si and solid I₂.", "No lower state came from starting with parallel or opposed spins."]}, "run_times": {"relaxation_and_ground_state": ["The learned potential PET-MAD, first guess at the structure, which DFT may not use (6 atoms): 11 s on 4 vCPUs (AMD EPYC).", "r²SCAN+rVV10 single point, 9 runs (6 atoms): from 9 s (225 k-points, light settings) to 35 s (225 k-points, spin-polarised, light settings) on 4 vCPUs (Intel Xeon), summing to 3.2 min.", "r²SCAN+rVV10 single point, 7 runs (12 atoms, spin-polarised, light settings): from 15 s to 69 s (both of those: 144 k-points) on 16 vCPUs (Intel Xeon), summing to 4.4 min.", "r²SCAN+rVV10 relaxation, 4 runs (6 atoms): from 16 s (243 k-points, 6 steps) to 30 s (243 k-points, spin-polarised, 6 steps) on 16 vCPUs (Intel Xeon), summing to 80 s.", "r²SCAN+rVV10 single point with band energies (6 atoms, 400 k-points, bands at 172 k-points): 14 s on 16 vCPUs (Intel Xeon).", "r²SCAN+rVV10 single point with density of states (6 atoms, 144 k-points, 1,152-point k-mesh for the density of states): 18 s on 4 vCPUs (Intel Xeon).", "r²SCAN+rVV10+SOC single point with density of states (6 atoms, 144 k-points, 1,152-point k-mesh for the density of states): 30 s on 16 vCPUs (Intel Xeon).", "Together these used 2.0 vCPU-hours."]}}